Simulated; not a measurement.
{"property": "binding energies and charge levels of a defect pair", "host": "4H-SiC", "formula": "SiC", "space_group": "P6_3mc", "defect": "O on a site of C next to S on a site of C", "symbol": "O_C–S_C", "method": "The defects' values and the gaps are calculated by DFT, and not measured. The main ones are the hybrid HSE06's, with r²SCAN's beside them where those were obtained. The program is the DFT code, a plane-wave PAW code, at 420 eV, with one mean-value k-point in each supercell. In every functional the cell is held at r²SCAN's lattice, and the host's sites and the distances between them are r²SCAN's. At each charge r²SCAN relaxed many starts in the small cell (sites, bonds made or broken, spins and random moves), and the best of those in the main cell. HSE06 then relaxed the best few at the charges that might be stable, with further starts where a carrier might settle on one atom. In the main cell the lowest states' energies add r²SCAN's change from that k-point to a 2×2×2 mesh. Charged cells have Kumagai and Oba's correction (Phys. Rev. B 89, 195205), by our own code, with the static permittivity. Band edges are the perfect crystal's in the same functional, a hybrid's from a coarse mesh plus r²SCAN's change to a fine one, and they aren't shifted to the measured gap. As a check of the size, r²SCAN's lowest structures were relaxed again in the large cell. There is no spin–orbit coupling, dispersion term or vibrational energy. Each run's spin is collinear and fixed. Open shells with no net spin were tried only on dangling bonds in a covalent crystal, or where some moments had turned over by themselves. Holes on separate anions were mostly tried only with parallel spins, so their net spin is undecided.", "known_error": "Against 60 measured levels of pairs, most of them in Si and none a deep one in an oxide, this method's HSE06 missed by 0.09 eV on average and by at most 0.42, so close levels or spins may be in the wrong order, and 14 of the 60 came out metastable or at or beyond a band's edge. Against 18 measured binding energies HSE06 missed by 0.21 eV on average and by at most 0.74, nearly always binding too strongly. Other functionals' values weren't checked against measurements. Levels in wide-gap oxides and nitrides are probably less sure, since they move with the share of exact exchange. The large cell moved about 95% of r²SCAN's levels and bindings by 0.09 eV or less, though it tends to move a layered host's further. Searching 61 defects again, with three times the random moves, found a lower state in HSE06 for 5 of them, by 0.2 to 0.5 eV, and at 7 of 183 stable charges.", "definitions": "The two parts are nearest neighbours of their kinds of site, and an interstitial lies beside its partner or on an atom beside it. A binding energy is the separate parts' energy less the pair's, so it's positive where they attract. At a fixed charge the parts share it in the cheapest way that their counted states allow, which may leave a hole (h⁺) or an electron (e⁻) to the crystal. At a given Fermi level each has its own stable charge, and electrons come and go at that level. A neutral defect is the lowest of its neutral state and its charged ones with their carriers given to the crystal, at the band's edge or self-trapped. Each charge has the lowest sites, shape and spin that were found for it, so a level may join states on unlike sites. Levels are thermodynamic. Stable charges, structures and unlabelled values are HSE06's. A level at or just beyond an edge is of a localised state, and may lie inside the real gap, above all where HSE06's is too narrow. Another functional's values are for the same charges, from its own valence band, and may lie outside its own gap. They're left out where no such state was obtained in it, or its lowest isn't counted. A state isn't counted if a carrier has over 30% of its weight spread on the far half of the atoms, so shallow, hydrogen-like levels are missing, and such a donor or acceptor shows as charged across the gap. Nor is one in which the host breaks down at an extreme charge, by joining its anions with more holes than the parts bring or by further atoms leaving their sites, though most that have a milder charge's shape do count, as do most pairs with v_O at +2. Such states weren't searched in full. A state's energy is its cell's less the perfect cell's, with its electrons exchanged at the valence band's top and no reservoir for its atoms. Its nearest atoms are in Å from its middle. An atom's moment is the spin in its share of the cell, which can be a neighbour's dangling bond's. A small v is a vacancy.", "notes_with_values_in_HSE06_unless_they_name_another_method": ["Some of these results are doubtful; see the notes after them."], "band_gap_eV": {"HSE06": 3.14, "r2SCAN": 2.6}, "binding_energies": {"at_fixed_charge": [{"reaction": "O_C(+2) + S_C(+2) → O_C–S_C(+4)", "binding_eV": {"HSE06": -1.71, "r2SCAN": -1.71, "r2SCAN_in_the_large_cell": -1.71}}, {"reaction": "O_C(0) + S_C(+2) → O_C–S_C(+2)", "binding_eV": {"HSE06": 1.18, "r2SCAN": 1.14, "r2SCAN_in_the_large_cell": 1.11}}, {"reaction": "O_C(0) + S_C(+1) → O_C–S_C(+1)", "binding_eV": {"HSE06": 1.05, "r2SCAN": 0.98, "r2SCAN_in_the_large_cell": 1.0}}, {"reaction": "O_C(0) + S_C(0) → O_C–S_C(0)", "binding_eV": {"HSE06": 0.96, "r2SCAN": 0.86, "r2SCAN_in_the_large_cell": 0.8}}], "by_fermi_level_in_HSE06": [{"fermi_level": "the valence band's top", "reaction": "O_C(+2) + S_C(+2) → O_C–S_C(+4)", "binding_eV": {"HSE06": -1.71}}, {"fermi_level": "mid-gap", "reaction": "O_C(+2) + S_C(+2) + 2 e⁻ → O_C–S_C(+2)", "binding_eV": {"HSE06": -0.13}}, {"fermi_level": "the conduction band's bottom", "reaction": "O_C(0) + S_C(0) → O_C–S_C(0)", "binding_eV": {"HSE06": 0.96}}], "between_neutral_defects_in_HSE06": {"binding_eV": {"HSE06": 0.96}, "with_their_carriers_in_the_crystal": []}, "further_apart_in_r2SCAN": {"charge": 4, "about": "Some pairings beyond nearest neighbours, on the nearest pair's kinds of site, each relaxed once at its spin, with no search. A negative energy means that it's bound more strongly.", "pairings": [{"sites_apart_Å": 4.35, "energy_above_the_nearest_pair_eV": {"r2SCAN": -0.5}}, {"sites_apart_Å": 4.35, "energy_above_the_nearest_pair_eV": {"r2SCAN": -0.42}}, {"sites_apart_Å": 4.36, "energy_above_the_nearest_pair_eV": {"r2SCAN": -0.48}}]}}, "stable_charges_in_HSE06": [4, 2, 1, 0], "charge_transition_levels": [{"transition": "(+4/+2)", "above_valence_band_eV": {"HSE06": 0.78, "r2SCAN": 0.4, "r2SCAN_in_the_large_cell": 0.41}, "below_conduction_band_in_HSE06_eV": 2.36}, {"transition": "(+2/+1)", "above_valence_band_eV": {"HSE06": 2.71, "r2SCAN": 2.24, "r2SCAN_in_the_large_cell": 2.19}, "below_conduction_band_in_HSE06_eV": 0.43}, {"transition": "(+1/0)", "above_valence_band_eV": {"HSE06": 2.85, "r2SCAN": 2.47, "r2SCAN_in_the_large_cell": 2.54}, "below_conduction_band_in_HSE06_eV": 0.29}], "levels_of_metastable_charges_between": [{"transition": "(+4/+3)", "above_valence_band_eV": {"HSE06": 1.08, "r2SCAN": 0.62}, "below_conduction_band_in_HSE06_eV": 2.06}, {"transition": "(+3/+2)", "above_valence_band_eV": {"HSE06": 0.47, "r2SCAN": 0.18}, "below_conduction_band_in_HSE06_eV": 2.67}], "parts_alone": {"O_C": {"stable_charges_in_HSE06": [2, 1, 0], "charge_transition_levels": [{"transition": "(+2/+1)", "above_valence_band_eV": {"HSE06": 2.12, "r2SCAN": 1.69, "r2SCAN_in_the_large_cell": 1.68}, "below_conduction_band_in_HSE06_eV": 1.02}, {"transition": "(+1/0)", "above_valence_band_eV": {"HSE06": 2.33, "r2SCAN": 1.97, "r2SCAN_in_the_large_cell": 1.96}, "below_conduction_band_in_HSE06_eV": 0.81}]}, "S_C": {"stable_charges_in_HSE06": [2, 1, 0], "charge_transition_levels": [{"transition": "(+2/+1)", "above_valence_band_eV": {"HSE06": 2.57, "r2SCAN": 2.08, "r2SCAN_in_the_large_cell": 2.08}, "below_conduction_band_in_HSE06_eV": 0.57}, {"transition": "(+1/0)", "above_valence_band_eV": {"HSE06": 2.77, "r2SCAN": 2.35, "r2SCAN_in_the_large_cell": 2.34}, "below_conduction_band_in_HSE06_eV": 0.37}]}}, "states": [{"method": "HSE06, with r²SCAN's change to the finer mesh in its energy", "charge": 4, "stable_for_fermi_levels_eV": [0.0, 0.78], "net_spin_μB": 0, "structure": "One O lies on a 4-fold site of C, with 4 Si at 1.79 to 2.32 Å. One S lies on a 4-fold site of C, with 4 Si at 2.17 to 2.25 Å. Those two atoms are 3.11 Å apart.", "energy_eV": {"HSE06": -968.929}, "of_which_Kumagai_Oba_correction_eV": 2.851, "nearest_atoms": ["O 0.83 0.48 1.22", "S -0.83 -0.48 -1.22", "Si 0.96 0.55 -0.56", "Si 2.36 -0.54 1.96", "Si 0.72 2.32 1.96", "Si -2.63 0.54 -0.52", "Si -0.85 -2.55 -0.52", "Si -0.84 -0.48 -3.47", "Si -1.06 -0.61 2.00"]}, {"method": "HSE06, with r²SCAN's change to the finer mesh in its energy", "charge": 3, "stable_for_fermi_levels_eV": null, "net_spin_μB": 1, "structure": "One O lies 0.41 Å from a 4-fold site of C, with 3 Si at 1.84 Å. One S lies on a 4-fold site of C, with 4 Si at 2.18 to 2.27 Å and 1 O at 2.80 Å. Those two atoms are 2.80 Å apart. Its largest moments, in μB, are 0.25 on Si, 0.23 on Si and 0.12 on O.", "energy_eV": {"HSE06": -967.844}, "of_which_Kumagai_Oba_correction_eV": 1.665}, {"method": "HSE06, with r²SCAN's change to the finer mesh in its energy", "charge": 2, "stable_for_fermi_levels_eV": [0.78, 2.71], "net_spin_μB": 0, "structure": "One O lies 0.59 Å from a 4-fold site of C, with 3 Si at 1.76 to 1.94 Å. One S lies on a 4-fold site of C, with 4 Si at 2.18 to 2.46 Å and 1 O at 2.74 Å. Those two atoms are 2.74 Å apart. Of the host's other atoms, these have drawn together: Si–Si from 3.08 to 2.41 Å.", "energy_eV": {"HSE06": -967.37}, "of_which_Kumagai_Oba_correction_eV": 0.787, "nearest_atoms": ["O -0.48 -1.28 -0.15", "S 0.48 1.28 0.15", "Si 0.70 -2.23 0.74", "Si -0.88 -1.32 -1.87", "Si -1.48 0.00 0.92", "Si 2.31 0.36 0.86", "Si 0.58 1.36 -2.03", "Si 0.55 3.34 0.86", "Si -2.71 -2.07 0.94"], "next_state_found": {"method": "HSE06, with r²SCAN's change to the finer mesh in its energy", "higher_by_eV": {"HSE06": 0.03}, "net_spin_μB": 0, "structure": "One O lies 0.64 Å from a 4-fold site of C, with 3 Si at 1.77 to 1.87 Å. One S lies on a 4-fold site of C, with 4 Si at 2.17 to 2.47 Å and 1 O at 2.68 Å. Those two atoms are 2.68 Å apart. Of the host's other atoms, these have drawn together: Si–Si from 3.08 to 2.41 Å."}}, {"method": "HSE06, with r²SCAN's change to the finer mesh in its energy", "charge": 1, "stable_for_fermi_levels_eV": [2.71, 2.85], "net_spin_μB": 1, "structure": "One O lies 0.65 Å from a 4-fold site of C, with 3 Si at 1.77 to 1.87 Å. One S lies on a 4-fold site of C, with 4 Si at 2.16 to 2.48 Å and 1 O at 2.67 Å. Those two atoms are 2.67 Å apart. Of the host's other atoms, these have drawn together: Si–Si from 3.08 to 2.39 Å. No atom near it has a moment of 0.1 μB.", "energy_eV": {"HSE06": -964.661}, "of_which_Kumagai_Oba_correction_eV": 0.263, "nearest_atoms": ["O 0.46 1.25 -0.16", "S -0.46 -1.25 0.16", "Si -0.67 2.29 0.72", "Si 0.95 1.36 -1.90", "Si 1.50 0.09 0.87", "Si -0.52 -3.29 0.84", "Si -2.28 -0.30 0.85", "Si -0.52 -1.30 -2.02"], "next_state_found": {"method": "HSE06, with r²SCAN's change to the finer mesh in its energy", "higher_by_eV": {"HSE06": 0.03}, "net_spin_μB": 1, "structure": "One O lies 0.72 Å from a 4-fold site of C, with 2 Si at 1.66 to 1.67 Å. One S lies on a 4-fold site of C, with 4 Si at 2.16 to 2.45 Å. Those two atoms are 3.11 Å apart. Of the host's other atoms, these have drawn together: Si–Si from 3.08 to 2.40 Å. Its largest moments, in μB, are 0.32 on Si."}}, {"method": "HSE06, with r²SCAN's change to the finer mesh in its energy", "charge": 0, "stable_for_fermi_levels_eV": [2.85, 3.14], "net_spin_μB": 0, "structure": "One O lies between the sites, with 2 Si at 1.62 to 1.67 Å. One S lies on a 4-fold site of C, with 4 Si at 2.12 to 2.58 Å and 1 O at 2.43 Å. A 4-fold site of C is empty, 1.00 Å from the O and 3.11 Å from the S. Those two atoms are 2.43 Å apart. Of the host's other atoms, these have drawn together: Si–Si from 3.08 to 2.32 Å.", "energy_eV": {"HSE06": -961.809}, "of_which_Kumagai_Oba_correction_eV": 0, "nearest_atoms": ["O -0.06 -0.43 0.53", "S -0.73 0.65 -1.55", "Si 1.27 -0.56 -0.46", "Si -0.97 -1.21 1.61", "Si 0.96 1.51 1.70", "Si 2.42 -1.03 1.50", "Si -0.76 0.68 -3.66", "Si -0.73 2.64 -0.78", "Si -2.51 -0.33 -0.78", "C -2.46 -0.24 1.06"], "next_state_found": {"method": "HSE06, with r²SCAN's change to the finer mesh in its energy", "higher_by_eV": {"HSE06": 0.09}, "net_spin_μB": 0, "structure": "One O lies 0.64 Å from a 4-fold site of C, with 3 Si at 1.75 to 1.92 Å. One S lies on a 4-fold site of C, with 4 Si at 2.15 to 2.52 Å and 1 O at 2.76 Å. Those two atoms are 2.76 Å apart. Of the host's other atoms, these have drawn together: Si–Si from 3.08 to 2.44 Å, Si–Si from 3.08 to 2.51 Å, Si–Si from 3.08 to 2.55 Å and Si–Si from 3.08 to 2.52 Å."}}, {"method": "HSE06, with r²SCAN's change to the finer mesh in its energy", "charge": -1, "stable_for_fermi_levels_eV": null, "net_spin_μB": 1, "structure": "One O lies 0.65 Å from a 4-fold site of C, with 3 Si at 1.75 to 1.90 Å. One S lies on a 4-fold site of C, with 4 Si at 2.14 to 2.50 Å and 1 O at 2.76 Å. Those two atoms are 2.76 Å apart. Of the host's other atoms, these have drawn together: Si–Si from 3.08 to 2.42 Å, Si–Si from 3.08 to 2.52 Å, Si–Si from 3.08 to 2.56 Å and Si–Si from 3.08 to 2.52 Å. No atom near it has a moment of 0.1 μB.", "energy_eV": {"HSE06": -958.399}, "of_which_Kumagai_Oba_correction_eV": 0.009}, {"method": "HSE06, with r²SCAN's change to the finer mesh in its energy", "charge": -2, "stable_for_fermi_levels_eV": null, "net_spin_μB": 0, "structure": "One O lies between the sites, with 2 Si at 1.61 to 1.67 Å. One S lies on a 4-fold site of C, with 4 Si at 2.11 to 2.60 Å and 1 O at 2.52 Å. A 4-fold site of C is empty, 1.04 Å from the O and 3.19 Å from the S. Those two atoms are 2.52 Å apart. Of the host's other atoms, these have drawn together: Si–Si from 3.08 to 2.57 Å, Si–Si from 3.08 to 2.33 Å and Si–Si from 3.08 to 2.57 Å.", "energy_eV": {"HSE06": -954.828}, "of_which_Kumagai_Oba_correction_eV": 0.398}], "search": {"charges_tried": [-2, -1, 0, 1, 2, 3, 4, 5, 6], "r2SCAN_relaxations_in_the_small_cell": 446, "r2SCAN_relaxations_in_the_main_cell": 57, "HSE06_relaxations": 33}, "host_crystal": {"lattice": "relaxed in r²SCAN", "primitive_cell_Å": ["3.0775 0.0000 0.0000", "-1.5388 2.6652 0.0000", "0.0000 0.0000 10.0765"], "atoms_Å": ["Si 0.0000 0.0000 10.0762", "Si 0.0000 0.0000 5.0380", "Si 0.0000 1.7768 2.5194", "Si 1.5388 0.8884 7.5577", "C 0.0000 0.0000 1.8885", "C 0.0000 0.0000 6.9268", "C 0.0000 1.7768 4.4143", "C 1.5388 0.8884 9.4526"], "static_permittivity_in_r2SCAN_xx_yy_zz": [9.7, 9.7, 10.4], "supercells": {"small": {"atoms": 96, "nearest_image_Å": 10.7}, "main": {"atoms": 160, "nearest_image_Å": 12.3, "matrix": [[0, 4, 0], [2, -1, -1], [-5, -2, 0]], "k_point": [0.188, 0.145, 0.25]}, "large": {"atoms": 320, "nearest_image_Å": 15.9}}}, "notes_on_the_results": {"notes_with_values_in_HSE06_unless_they_name_another_method": ["O_C–S_C(+4) has a charge correction of 2.9 eV, so its energy is less sure."]}, "run_times": ["search of many r²SCAN relaxations, four at a time, in the small cell, 13 runs (96 atoms): 481 to 1,108 s each on 16 vCPUs (AMD EPYC).", "r²SCAN relaxation, in the main cell, 61 runs: 24 to 125 s each on 8 vCPUs (AMD EPYC, Intel Xeon).", "HSE06 band edges, in the primitive cell (8 atoms): 8 s on 32 vCPUs (AMD EPYC).", "r²SCAN band edges, in the primitive cell, 2 runs (8 atoms): 6 to 10 s each on 32 vCPUs (AMD EPYC).", "HSE06 relaxation, in the main cell, 34 runs: 5 to 16 s each on one H100.", "r²SCAN single point, in the main cell on 2×2×2 k-points, 47 runs: 27 to 94 s each on 16 vCPUs (AMD EPYC).", "r²SCAN single point, in the main cell, 21 runs: 20 to 82 s each on 8 vCPUs (AMD EPYC, Intel Xeon).", "r²SCAN relaxation, in the large cell: 31 s on 32 vCPUs (AMD EPYC).", "r²SCAN relaxation, in the large cell, 5 runs: 4 to 8 s each on one H100."]}